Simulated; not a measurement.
{"formula": "InAl3N4", "space_group": "Cm", "property": "point defect", "of": {"defect": "interstitial H"}, "method": {"name": "DD-RSH-CAM supercell at one k-point, with the atoms held where r²SCAN left them after a search in PBEsol, and corrected for its size", "program": "VASP 6.6.1, with our DFT code for the band gap and the permittivities, and pydefect 0.10.1 for the correction", "known_error": "Hydrogen's levels were 0.13 eV from measured ones on average in eight semiconductors, though in wide gaps it came out deep where a shallow state is also seen."}, "notes": ["Charges from +1 to −1 were calculated, in a supercell of 72 atoms whose images lie 9.6 Å apart. There, at one mean-value k-point, away from Γ, VASP relaxed eleven defect structures with PBEsol, and then, with r²SCAN, the best at each charge that the defect held. A relaxation stops, often at its first step in the second functional, once it is predicted to gain under 4 meV more in the first or 8 meV in the second, and that gain is counted. One that runs out of steps may have up to 50 meV left. The size correction (after Kumagai and Oba) uses a static permittivity of 8.7 to 9.7 by axis.", "VASP then ran DD-RSH-CAM on four of the defect's structures and on the perfect cell, with the atoms held. Those are the states that were stable in r²SCAN or might become so, and the hybrid hasn't tested any other charge. The valence-band top is the perfect cell's highest level, moved by r²SCAN's step from its k-point to the true top, and the gap of 4.1 eV is DD-RSH-CAM's by our DFT code. DD-RSH-CAM's share of exact exchange falls from 100% at short range to 21% at long range, which is the inverse of the crystal's electronic permittivity, and is half way between at 0.3 Å.", "Only its likeliest places were calculated, so a lower one may have been missed. Only the nearest neighbours are listed, so longer bonds may be left out.", "The remaining notes are on the crystal's structure and ground state.", "The gap in r²SCAN is typically 20 to 30% too narrow, by our tests."], "structure": {"cell": {"a": 11.774, "b": 3.202, "c": 5.575, "beta": 117.84}, "sites": [["In", "2a", 0, 0, 0], ["Al", "2a", 0.2443, 0, 0.5813], ["Al", "2a", 0.4968, 0, 0.5036], ["Al", "2a", 0.7546, 0, 0.0932], ["N", "2a", 0.2037, 0, 0.2049], ["N", "2a", 0.4232, 0, 0.734], ["N", "2a", 0.6861, 0, 0.6944], ["N", "2a", 0.9375, 0, 0.2983]], "relaxed_in": "r²SCAN", "starting_structure": "an ordered model of a disordered alloy, made by putting other elements into a structure from the Materials Project or the Crystallography Open Database and relaxing it with the learned potential PET-OMat"}, "values": {"host_band_gap_eV": 4.09, "stable_charges": [1, -1], "transition_levels": [{"charges": "+1/-1", "above_valence_band_eV": 3.17, "below_conduction_band_eV": 0.92}]}, "ground_state": {"method": "r²SCAN", "program": "our DFT code", "energy_above_hull_meV_per_atom": 85, "magnetic_order": "none"}, "repeats": [{"of": "the study of a defect in DD-RSH-CAM", "report": ["Our DFT code repeated one DD-RSH-CAM run for each charge that counts, on the structure that was picked from VASP's runs, with its own PAW files. Counting from the valence-band top, it has (+1/−1) at 3.16 eV (3.17 eV). VASP's values are in brackets. The gap, the step from the supercell's k-point to the true valence-band top and the permittivity weren't repeated. Our DFT code's orbitals weren't examined, so VASP's runs decide which states count."], "run_times": {"this_calculation": ["Our DFT code, DD-RSH-CAM single point, 4 runs (1 k-point): from 90 s (73 atoms, charged cell) to 3.8 min (73 atoms, spin-polarised) on 16 vCPUs (AMD EPYC), summing to 8.5 min.", "pydefect, finite-size charge corrections, 2 runs: 2 s each on 4 vCPUs (Intel Xeon).", "Our DFT code, r²SCAN single point with band energies (8 atoms, 225 k-points, bands at 26 k-points): 8 s on 4 vCPUs (AMD EPYC).", "Together these used 2.3 vCPU-hours."]}}], "notes_on_the_results": {"notes": ["As the Fermi level rises through the gap, the defect's charge goes from +1 to −1. (+1/−1) lies 3.17 eV above the valence-band top and 0.92 eV below the conduction-band bottom. It takes more than one electron at once (negative U), and there the charge 0 lies 0.87 eV higher by a hydrogen-like estimate.", "Counting from the valence-band top, the study from r²SCAN's energies, in HSE06's gap of 3.5 eV, has (+1/−1) at 2.64 eV. That puts (+1/−1) 0.87 eV below HSE06's conduction-band bottom.", "At a charge of +1, it has 1 N at 1.05 Å. At a charge of −1, it has 3 Al at 1.80 to 1.83 Å."]}, "run_times": {"this_property": ["Our DFT code, r²SCAN DFPT permittivity and Born charges with their ground state (8 atoms, 160 k-points, further k-points of its own for the field's response): 10 s on 16 vCPUs (AMD EPYC).", "Our DFT code, RPA@r²SCAN dielectric matrix at one q-point with its ground state (8 atoms, 6 k-points, 834 empty bands, 150 eV screening cutoff): 14 s on 4 vCPUs (AMD EPYC).", "Our DFT code, DD-RSH-CAM single point (8 atoms, 108 k-points): 23 s on 16 vCPUs (AMD EPYC).", "Our DFT code, DD-RSH-CAM's screened stand-in single point with band energies (8 atoms, 108 k-points, bands at 1 k-point): 37 s on 16 vCPUs (AMD EPYC).", "Our DFT code, r²SCAN single point (8 atoms, 96 k-points): 5 s on 4 vCPUs (AMD EPYC).", "Our DFT code, HSE06 single point with band energies (8 atoms, 108 k-points, bands at 1 k-point): 18 s on 16 vCPUs (AMD EPYC).", "Our DFT code, r²SCAN single point with band energies (8 atoms, 225 k-points, bands at 4 k-points): 6 s on 4 vCPUs (AMD EPYC).", "Our DFT code, r²SCAN DFPT Γ-point phonons, permittivity and Born charges with their ground state (8 atoms, 160 k-points, further k-points of its own for the field's response): 17 s on 16 vCPUs (AMD EPYC).", "pydefect, finite-size charge corrections, 17 runs: 2 to 3 s each on 4 vCPUs (Intel Xeon), summing to 36 s.", "Its runs, timed or not, include those on the perfect crystal, and the semilocal search for the defect's structures."]}}